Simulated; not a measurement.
{"formula": "CuC6O4N8H4", "space_group": "P-1", "property": "phonon spectrum", "method": {"name": "harmonic phonons by finite displacements in r²SCAN+rVV10", "program": "The DFT code for the forces and phonopy 4.13 for the interpolation, with our own scripts for the force constants and sums", "known_error": "In our tests of r²SCAN on magnetic insulators, mostly with a U, the highest optical frequency at Γ, without any longitudinal shift, was typically 1% from the measured one and at worst 35% (17 crystals), and the entropy, which lacks the spins' part, up to 22% too low (4)."}, "notes": ["The force constants are from frozen waves at 8 distinct wavevectors, on a superlattice that is at least 12 Å across.", "The LO–TO splitting is from Born charges and ε∞ found by perturbation theory with PBEsol+U, on the crystal as relaxed in PBEsol+U, with a U of 7 eV on Cu, so the longitudinal modes and the highest frequency are less sure than the rest.", "The optical frequencies at Γ are without the shift of the longitudinal modes.", "The sums over the modes are given whether or not the crystal survives to each temperature, and leave out anharmonicity, thermal expansion and the spins' part.", "An instability between the calculated wavevectors could be missed, as could a weak one to a uniform strain.", "The Debye temperature is that of a Debye spectrum with the same mean frequency, and can lie far from the usual one, which rests on the sound waves.", "Wavevectors q are in the reciprocal axes of the conventional cell.", "The remaining notes are on the crystal's structure and ground state.", "Without a U, the gap in r²SCAN+rVV10 of a compound with moments on an open d shell can be several times too narrow.", "r²SCAN+rVV10 can choose the wrong magnetic order, or give one to a crystal that really has none."], "caution": "Some of these results are doubtful; see the notes after them.", "values": {"has_imaginary_modes": false, "highest_frequency_cm-1": 3235, "optical_frequencies_at_gamma_cm-1": [73, 93, 95, 98, 109, 111, 134, 136, 138, 144, 153, 167, 186, 207, 219, 232, 243, 257, 271, 281, 308, 335, 373, 493, 513, 516, 554, 555, 621, 630, 681, 706, 754, 758, 761, 781, 781, 822, 903, 956, 957, 994, 998, 1066, 1078, 1130, 1153, 1238, 1243, 1250, 1252, 1267, 1280, 1380, 1446, 1499, 1507, 1523, 1570, 1642, 2263, 2264, 3189, 3191, 3232, 3233], "highest_longitudinal_frequency_at_gamma_cm-1": 3234, "frequencies_at_zone_boundary_cm-1": {"q = (0, 0, 1/2)": [37, 50, 54, 77, 84, 91, 95, 109, 124, 133, 140, 142, 154, 154, 157, 175, 201, 215, 233, 246, 257, 273, 281, 309, 337, 373, 500, 514, 514, 554, 555, 620, 630, 682, 706, 754, 759, 760, 781, 781, 826, 903, 957, 957, 993, 998, 1066, 1078, 1130, 1153, 1239, 1245, 1251, 1254, 1266, 1280, 1380, 1448, 1495, 1523, 1540, 1570, 1643, 2268, 2269, 3189, 3191, 3233, 3233], "q = (1/2, 0, 1/2)": [41, 53, 57, 72, 94, 96, 108, 110, 119, 136, 139, 140, 154, 159, 171, 174, 201, 209, 220, 238, 247, 266, 285, 308, 337, 374, 493, 514, 516, 552, 556, 623, 627, 682, 707, 754, 758, 760, 782, 782, 823, 904, 957, 958, 993, 999, 1066, 1078, 1133, 1159, 1238, 1248, 1250, 1260, 1281, 1282, 1371, 1454, 1497, 1526, 1528, 1569, 1642, 2265, 2286, 3190, 3190, 3231, 3235], "q = (1/2, 0, 0)": [42, 52, 61, 85, 86, 88, 92, 111, 120, 128, 139, 147, 157, 159, 161, 178, 208, 215, 222, 238, 249, 267, 281, 308, 338, 374, 493, 514, 516, 552, 556, 623, 627, 681, 708, 754, 758, 760, 782, 782, 823, 901, 958, 959, 993, 999, 1065, 1078, 1133, 1158, 1245, 1246, 1250, 1252, 1280, 1311, 1371, 1454, 1500, 1515, 1528, 1569, 1642, 2270, 2272, 3190, 3190, 3231, 3235], "q = (0, 1/2, 0)": [42, 52, 63, 80, 87, 92, 96, 112, 125, 128, 134, 135, 158, 160, 169, 181, 196, 226, 228, 255, 259, 275, 287, 289, 344, 374, 481, 513, 516, 554, 558, 623, 629, 687, 706, 758, 758, 761, 781, 781, 821, 903, 957, 957, 995, 998, 1067, 1078, 1130, 1155, 1234, 1245, 1250, 1251, 1269, 1279, 1382, 1444, 1504, 1509, 1524, 1572, 1642, 2264, 2266, 3190, 3191, 3232, 3233], "q = (0, 1/2, 1/2)": [52, 68, 69, 76, 85, 93, 95, 114, 116, 125, 133, 143, 150, 155, 168, 184, 201, 224, 228, 258, 260, 270, 283, 289, 346, 373, 481, 514, 515, 553, 557, 622, 630, 688, 707, 757, 759, 762, 781, 782, 820, 903, 956, 957, 996, 998, 1067, 1078, 1130, 1155, 1237, 1245, 1252, 1254, 1264, 1278, 1382, 1446, 1505, 1508, 1524, 1572, 1642, 2261, 2267, 3190, 3191, 3232, 3233], "q = (1/2, 1/2, 1/2)": [55, 64, 74, 83, 85, 95, 97, 109, 123, 130, 131, 146, 153, 161, 167, 177, 198, 223, 228, 250, 259, 264, 284, 284, 345, 376, 481, 515, 516, 554, 555, 625, 627, 688, 710, 757, 759, 759, 781, 783, 821, 901, 957, 958, 994, 1001, 1067, 1076, 1129, 1158, 1248, 1249, 1253, 1265, 1266, 1278, 1373, 1450, 1507, 1512, 1528, 1573, 1640, 2268, 2271, 3190, 3190, 3231, 3235], "q = (1/2, 1/2, 0)": [58, 70, 71, 80, 82, 98, 106, 108, 122, 126, 129, 155, 159, 162, 167, 172, 199, 221, 230, 247, 258, 263, 282, 286, 345, 376, 481, 514, 516, 554, 555, 625, 626, 688, 710, 756, 758, 760, 781, 783, 821, 901, 957, 959, 993, 1000, 1067, 1076, 1129, 1158, 1242, 1248, 1251, 1256, 1274, 1285, 1373, 1453, 1508, 1509, 1529, 1573, 1640, 2266, 2275, 3190, 3190, 3231, 3235]}, "dispersion_cm-1": {"(ζ, 0, 0)": {"ζ = 0": [0, 0, 0, 74, 93, 95, 108, 110, 111, 134, 138, 142, 144, 154, 169, 186, 209, 219, 233, 243, 257, 272, 281, 308, 336, 373, 494, 513, 516, 554, 555, 621, 630, 681, 706, 755, 758, 761, 781, 781, 822, 903, 957, 959, 994, 998, 1066, 1078, 1132, 1154, 1238, 1249, 1250, 1267, 1276, 1301, 1379, 1451, 1499, 1509, 1523, 1570, 1643, 2264, 2274, 3189, 3191, 3232, 3233], "ζ = 1/4*": [22, 29, 52, 67, 88, 96, 102, 109, 116, 130, 139, 145, 152, 156, 166, 183, 209, 216, 229, 241, 254, 269, 281, 308, 336, 374, 494, 514, 516, 553, 556, 621, 629, 681, 707, 754, 758, 760, 782, 782, 822, 902, 957, 959, 993, 999, 1066, 1078, 1133, 1155, 1240, 1248, 1252, 1257, 1279, 1307, 1375, 1453, 1499, 1512, 1526, 1569, 1642, 2267, 2274, 3189, 3190, 3231, 3234], "ζ = 1/2": [42, 52, 61, 85, 86, 88, 92, 111, 120, 128, 139, 147, 157, 159, 161, 178, 208, 215, 222, 238, 249, 267, 281, 308, 338, 374, 493, 514, 516, 552, 556, 623, 627, 681, 708, 754, 758, 760, 782, 782, 823, 901, 958, 959, 993, 999, 1065, 1078, 1133, 1158, 1245, 1246, 1250, 1252, 1280, 1311, 1371, 1454, 1500, 1515, 1528, 1569, 1642, 2270, 2272, 3190, 3190, 3231, 3235]}, "(0, ζ, 0)": {"ζ = 0": [0, 0, 0, 76, 93, 95, 100, 111, 113, 134, 137, 138, 144, 154, 167, 186, 208, 219, 237, 243, 257, 274, 281, 312, 335, 374, 494, 513, 516, 554, 557, 621, 630, 681, 706, 756, 758, 761, 781, 781, 823, 903, 956, 957, 994, 998, 1066, 1079, 1131, 1155, 1238, 1244, 1250, 1252, 1267, 1280, 1379, 1446, 1499, 1515, 1523, 1570, 1643, 2264, 2267, 3190, 3191, 3232, 3233], "ζ = 1/4*": [25, 26, 63, 83, 89, 93, 104, 107, 121, 130, 132, 138, 145, 157, 168, 174, 202, 219, 245, 249, 258, 278, 282, 299, 339, 373, 488, 513, 516, 554, 558, 622, 630, 684, 706, 756, 759, 761, 781, 781, 822, 903, 956, 957, 994, 998, 1066, 1079, 1130, 1155, 1236, 1245, 1250, 1252, 1268, 1279, 1381, 1445, 1500, 1513, 1523, 1571, 1642, 2264, 2266, 3190, 3191, 3232, 3233], "ζ = 1/2": [42, 52, 63, 80, 87, 92, 96, 112, 125, 128, 134, 135, 158, 160, 169, 181, 196, 226, 228, 255, 259, 275, 287, 289, 344, 374, 481, 513, 516, 554, 558, 623, 629, 687, 706, 758, 758, 761, 781, 781, 821, 903, 957, 957, 995, 998, 1067, 1078, 1130, 1155, 1234, 1245, 1250, 1251, 1269, 1279, 1382, 1444, 1504, 1509, 1524, 1572, 1642, 2264, 2266, 3190, 3191, 3232, 3233]}, "(0, 0, ζ)": {"ζ = 0": [0, 0, 0, 73, 93, 95, 107, 111, 116, 134, 137, 138, 144, 154, 167, 186, 211, 219, 233, 243, 257, 271, 281, 308, 338, 373, 500, 513, 516, 554, 555, 621, 630, 681, 706, 754, 758, 761, 781, 781, 827, 903, 956, 957, 994, 998, 1066, 1078, 1130, 1153, 1238, 1243, 1250, 1256, 1267, 1280, 1379, 1447, 1499, 1523, 1540, 1570, 1643, 2264, 2275, 3189, 3191, 3232, 3233], "ζ = 1/4*": [22, 42, 57, 66, 84, 89, 103, 111, 120, 134, 138, 140, 146, 155, 165, 180, 205, 217, 233, 245, 257, 272, 281, 308, 338, 373, 500, 514, 515, 554, 555, 620, 631, 682, 706, 754, 758, 760, 781, 781, 826, 903, 956, 957, 994, 998, 1066, 1078, 1130, 1153, 1237, 1245, 1250, 1256, 1266, 1280, 1380, 1447, 1497, 1523, 1540, 1569, 1643, 2265, 2273, 3189, 3191, 3233, 3233], "ζ = 1/2": [37, 50, 54, 77, 84, 91, 95, 109, 124, 133, 140, 142, 154, 154, 157, 175, 201, 215, 233, 246, 257, 273, 281, 309, 337, 373, 500, 514, 514, 554, 555, 620, 630, 682, 706, 754, 759, 760, 781, 781, 826, 903, 957, 957, 993, 998, 1066, 1078, 1130, 1153, 1239, 1245, 1251, 1254, 1266, 1280, 1380, 1448, 1495, 1523, 1540, 1570, 1643, 2268, 2269, 3189, 3191, 3233, 3233]}}, "density_of_states": {"bin_width_cm-1": 200, "percent_of_modes": [24, 14, 7, 13, 9, 6, 10, 7, 1, 0, 0, 3, 0, 0, 0, 3, 3]}, "mean_frequency_cm-1": 858, "mean_frequency_by_element_cm-1": {"Cu": 196, "C": 859, "O": 470, "N": 719, "H": 1691}, "debye_temperature_of_the_mean_frequency_K": 1646, "widest_gap_cm-1": 897, "branch_groups": [{"branches": 24, "range_cm-1": [0, 313], "kinetic_energy_percent": {"N": 39, "O": 28, "C": 20, "Cu": 10}}, {"branches": 1, "range_cm-1": [335, 346], "kinetic_energy_percent": {"Cu": 51, "N": 27, "C": 12}}, {"branches": 1, "range_cm-1": [373, 376], "kinetic_energy_percent": {"C": 65, "H": 34}}, {"branches": 1, "range_cm-1": [481, 500], "kinetic_energy_percent": {"N": 69, "C": 19, "H": 10}}, {"branches": 2, "range_cm-1": [513, 517], "kinetic_energy_percent": {"C": 56, "O": 30, "N": 14}}, {"branches": 2, "range_cm-1": [552, 558], "kinetic_energy_percent": {"C": 67, "N": 31}}, {"branches": 2, "range_cm-1": [619, 631], "kinetic_energy_percent": {"O": 51, "N": 33, "C": 15}}, {"branches": 1, "range_cm-1": [681, 688], "kinetic_energy_percent": {"N": 57, "C": 36}}, {"branches": 1, "range_cm-1": [706, 710], "kinetic_energy_percent": {"C": 86}}, {"branches": 3, "range_cm-1": [754, 762], "kinetic_energy_percent": {"N": 68, "C": 15, "O": 12}}, {"branches": 2, "range_cm-1": [780, 783], "kinetic_energy_percent": {"O": 44, "N": 40, "C": 16}}, {"branches": 1, "range_cm-1": [820, 827], "kinetic_energy_percent": {"H": 83, "C": 14}}, {"branches": 1, "range_cm-1": [901, 904], "kinetic_energy_percent": {"H": 77, "C": 22}}, {"branches": 2, "range_cm-1": [956, 960], "kinetic_energy_percent": {"N": 55, "O": 42}}, {"branches": 2, "range_cm-1": [993, 1001], "kinetic_energy_percent": {"H": 71, "C": 29}}, {"branches": 1, "range_cm-1": [1065, 1067], "kinetic_energy_percent": {"C": 60, "N": 31}}, {"branches": 1, "range_cm-1": [1076, 1079], "kinetic_energy_percent": {"N": 50, "C": 41}}, {"branches": 1, "range_cm-1": [1129, 1133], "kinetic_energy_percent": {"H": 56, "C": 34}}, {"branches": 1, "range_cm-1": [1153, 1159], "kinetic_energy_percent": {"H": 48, "C": 44}}, {"branches": 6, "range_cm-1": [1234, 1311], "kinetic_energy_percent": {"N": 58, "C": 14, "H": 14, "O": 14}}, {"branches": 1, "range_cm-1": [1371, 1382], "kinetic_energy_percent": {"H": 82, "N": 15}}, {"branches": 1, "range_cm-1": [1444, 1454], "kinetic_energy_percent": {"H": 46, "C": 37, "N": 16}}, {"branches": 3, "range_cm-1": [1495, 1544], "kinetic_energy_percent": {"N": 49, "O": 20, "H": 16, "C": 15}}, {"branches": 1, "range_cm-1": [1569, 1573], "kinetic_energy_percent": {"C": 50, "N": 45}}, {"branches": 1, "range_cm-1": [1640, 1643], "kinetic_energy_percent": {"C": 76, "H": 13, "N": 10}}, {"branches": 2, "range_cm-1": [2261, 2292], "kinetic_energy_percent": {"C": 63, "N": 37}}, {"branches": 2, "range_cm-1": [3189, 3191], "kinetic_energy_percent": {"H": 91}}, {"branches": 2, "range_cm-1": [3231, 3235], "kinetic_energy_percent": {"H": 91}}], "zero_point_energy_meV_per_atom": 159.6, "vibrational_free_energy_meV_per_atom": {"50 K": 159, "100 K": 158, "200 K": 150, "298 K": 138, "600 K": 77, "1000 K": -46}, "vibrational_entropy_J_per_K_mol_atoms": {"50 K": 1.5, "100 K": 4.5, "200 K": 9.8, "298 K": 14.0, "600 K": 24.5, "1000 K": 34.5}, "isochoric_heat_capacity_J_per_K_mol_atoms": {"50 K": 2.8, "100 K": 5.9, "200 K": 9.4, "298 K": 12.1, "600 K": 17.8, "1000 K": 21.1}, "isochoric_specific_heat_at_298_K_J_per_g_K": 0.883, "mean_on_site_force_constant_N_per_m": {"Cu": 198, "C": 861, "O": 390, "N": 681, "H": 235}, "rms_displacement_along_one_axis_at_298_K_Å": null, "rms_displacement_along_one_axis_at_0_K_Å": null, "rms_displacement_by_axis_at_298_K_Å": null}, "structure": {"cell": {"a": 6.283, "b": 6.791, "c": 6.766, "alpha": 111.32, "beta": 102.53, "gamma": 104.42}, "sites": [["Cu", "1a", 0, 0, 0], ["C", "2i", 0.1714, 0.4228, 0.9679], ["C", "2i", 0.1738, 0.6256, 0.9633], ["C", "2i", 0.2136, 0.867, 0.6295], ["O", "2i", 0.3999, 0.3163, 0.5746], ["O", "2i", 0.4053, 0.169, 0.2316], ["N", "2i", 0.0018, 0.7012, 0.995], ["N", "2i", 0.1218, 0.9454, 0.7534], ["N", "2i", 0.2982, 0.7786, 0.4745], ["N", "2i", 0.4926, 0.236, 0.44], ["H", "2i", 0.3082, 0.3584, 0.939], ["H", "2i", 0.316, 0.7276, 0.9355]], "relaxed_in": "r²SCAN+rVV10", "starting_structure": "a measured one from the Crystallography Open Database"}, "ground_state": {"method": "r²SCAN+rVV10", "program": "dft", "energy_above_hull_meV_per_atom": 574, "magnetic_order": "antiferromagnetic"}, "notes_on_the_results": {"notes": ["No mode is imaginary at the wavevectors that were calculated. Between them the interpolation dips to 17i cm⁻¹ in a few modes, which is probably its own error.", "The zone's boundary is listed only where a wave doubles the cell. The softest mode there has 33% of its kinetic energy on Cu, 29% on N and 27% on C, and moves the atoms mostly along b.", "The displacements are unsettled and may be far off, and the sums at 50 to 200 K are less sure than the rest, since they rest on the longest waves, which the interpolation makes too soft.", "The forces are those of its calculated antiferromagnetic order at 0 K.", "The dispersion's lines are in the reciprocal axes of the conventional cell, and run from Γ up to the wave that doubles the primitive cell. A point with * is interpolated, which is least sure for the lowest branches, and can make a real mode imaginary. At ζ = 0 the longitudinal modes have their shift for that direction. Here the interpolation may well make the lowest modes too soft."]}, "run_times": {"this_property": ["r²SCAN+rVV10 single point, 325 runs (spin-polarised): from 18 s (46 atoms, 64 k-points) to 85 s (92 atoms, 32 k-points) on 16 vCPUs, summing to 4.6 h.", "PBEsol+U single point, 2 runs (46 atoms, 24 k-points, spin-polarised): 10 to 13 s each on 16 vCPUs (AMD EPYC).", "PBEsol+U search for the lowest filling of the orbitals (46 atoms, 9 k-points, spin-polarised, light settings): 24 s on 4 vCPUs (AMD EPYC).", "PBEsol+U relaxation, 2 runs (46 atoms, spin-polarised): 44 s (80 k-points, 2 steps) and 46 s (24 k-points, 15 steps) on 16 vCPUs (AMD EPYC).", "PBEsol+U single point with band energies, 3 runs (46 atoms, 80 k-points, spin-polarised): from 32 s (bands at 15 k-points) to 56 s (bands at 110 k-points) on 16 vCPUs (AMD EPYC), summing to 2.3 min.", "PBEsol+U DFPT permittivity and Born charges with their ground state (46 atoms, 32 k-points, further k-points of its own for the field's response, spin-polarised): 2.4 min on 16 vCPUs (AMD EPYC).", "phonopy, phonon spectrum and thermal properties from given force constants (23 atoms): 16 s on 4 vCPUs (AMD EPYC).", "phonopy, phonon density of states from given force constants (23 atoms): 7 s on 4 vCPUs (AMD EPYC).", "phonopy, phonon dispersion from given force constants (23 atoms): 2 s on 4 vCPUs (AMD EPYC).", "Together these used 76 vCPU-hours."]}}